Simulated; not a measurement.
{"formula": "K3Am(PO4)2", "space_group": "P2_1/m", "property": "electric field gradients and quadrupole couplings", "method": {"name": "r²SCAN", "program": "dft", "known_error": "In our tests on 74 crystals, none a known magnet or with a U, 83 quadrupole couplings lay typically 10% from the measured ones, but small ones can be far off, and in four salts with nearly degenerate d orbitals Fe's Mössbauer splittings were mostly 1.6 to 3 times too large."}, "notes": ["The gradients are for atoms at rest. Vzz is the tensor's principal value of largest size. A coupling is the size of eQVzz/h, for the isotope's tabulated quadrupole moment Q (Stone, IAEA, INDC(NDS)-0833, 2021). A site's number counts its element's sites in the structure's order.", "Spin–orbit coupling is left out, which can move the gradients at and beside Am. In our tests it moved some heavy elements' by next to nothing, and Bi's in Bi₂Se₃ by over half.", "The gradients are those of the magnetic state, whose order, uneven filling of the orbitals or slight distortion can give a site a gradient or an asymmetry that the structure's symmetry forbids. Where it makes a site's atoms differ, the largest is given. An NQR line leaves out the hyperfine field of that order, which would split it.", "The remaining notes are on the crystal's structure and ground state.", "Rough estimates, from structures that learned potentials relaxed, put some other structures of this formula higher, and DFT didn't calculate them.", "Nearly all the compounds of Am from which the hull is built are copies of like elements' compounds, so a missing competing phase is likelier than usual.", "A partly filled 5f shell has several states in r²SCAN, and a calculation can end in one that is up to 0.1 eV per atom above the lowest, with another gap and another ranking of the magnetic orders. In our tests against measurement, r²SCAN bound trivalent americium too weakly, by about 0.8 eV for each Am atom, and tetravalent by 0.4. So it can make americium divalent where it really isn't.", "The ground state's moments on americium are the spins alone, without the orbital moments that spin–orbit coupling brings. In trivalent americium, the usual kind, the orbital moment cancels the spin, so americium may really have no moment.", "r²SCAN puts the filled 5f levels of americium too high and the empty ones too low, so the real gap may be much wider than r²SCAN's, as it was by 1.5 to 2 eV in our tests of three dioxides.", "With spin–orbit coupling a gap in r²SCAN is usually too narrow, so it needn't be nearer the real one than the gap without.", "r²SCAN can choose the wrong magnetic order, or give one to a crystal that really has none."], "structure": {"cell": {"a": 7.438, "b": 5.609, "c": 9.588, "beta": 91}, "sites": [["K", "2e", 0.0084, 0.25, 0.1906], ["K", "2e", 0.3009, 0.25, 0.9171], ["K", "2e", 0.8629, 0.25, 0.593], ["Am", "2e", 0.5092, 0.25, 0.291], ["P", "2e", 0.3049, 0.25, 0.5738], ["P", "2e", 0.7372, 0.25, 0.9128], ["O", "2e", 0.2157, 0.25, 0.427], ["O", "2e", 0.51, 0.25, 0.5556], ["O", "2e", 0.6807, 0.25, 0.0673], ["O", "2e", 0.9409, 0.25, 0.8987], ["O", "4f", 0.2471, 0.0252, 0.6554], ["O", "4f", 0.343, 0.5254, 0.1594]], "relaxed_in": "r²SCAN", "starting_structure": "a guess, made by putting other elements into another crystal's structure, with its cell estimated from like compounds, by learned potentials and a fit to DFT's volumes"}, "values": {"sites": {"K1": {"Vzz_1e21_V_per_m2": -1.84, "asymmetry": 0.03, "Vzz_axis": "towards a neighbouring O", "isotope": "39K", "quadrupole_coupling_size_MHz": 2.68, "highest_NQR_line_MHz": 1.34}, "K2": {"Vzz_1e21_V_per_m2": 1.96, "asymmetry": 0.22, "Vzz_axis": "at 40° to its shortest bond (to O)", "isotope": "39K", "quadrupole_coupling_size_MHz": 2.85, "highest_NQR_line_MHz": 1.44}, "K3": {"Vzz_1e21_V_per_m2": -0.88, "asymmetry": 0.45, "Vzz_axis": "at 17° to its shortest bond (to O)", "isotope": "39K", "quadrupole_coupling_size_MHz": 1.29, "highest_NQR_line_MHz": 0.666}, "Am": {"Vzz_1e21_V_per_m2": null}, "P1": {"Vzz_1e21_V_per_m2": 0.27, "asymmetry": 0.4}, "P2": {"Vzz_1e21_V_per_m2": -2.01, "asymmetry": 0.37}, "O1": {"Vzz_1e21_V_per_m2": 7.27, "asymmetry": 0.29, "isotope": "17O", "quadrupole_coupling_size_MHz": 4.5, "highest_NQR_line_MHz": 1.33}, "O2": {"Vzz_1e21_V_per_m2": 7.17, "asymmetry": 0.12, "isotope": "17O", "quadrupole_coupling_size_MHz": 4.44, "highest_NQR_line_MHz": 1.33}, "O3": {"Vzz_1e21_V_per_m2": 9.03, "asymmetry": 0.08, "isotope": "17O", "quadrupole_coupling_size_MHz": 5.59, "highest_NQR_line_MHz": 1.68}, "O4": {"Vzz_1e21_V_per_m2": 7.7, "asymmetry": 0.03, "isotope": "17O", "quadrupole_coupling_size_MHz": 4.76, "highest_NQR_line_MHz": 1.43}, "O5": {"Vzz_1e21_V_per_m2": 7.73, "asymmetry": 0.24, "isotope": "17O", "quadrupole_coupling_size_MHz": 4.79, "highest_NQR_line_MHz": 1.42}, "O6": {"Vzz_1e21_V_per_m2": 8.84, "asymmetry": 0.1, "isotope": "17O", "quadrupole_coupling_size_MHz": 5.47, "highest_NQR_line_MHz": 1.64}}}, "ground_state": {"method": "r²SCAN", "program": "dft", "energy_above_hull_meV_per_atom": 0, "magnetic_order": "ferromagnetic"}, "notes_on_the_results": {"notes": ["In 10²¹ V/m², Vzz comes out as −23.6 (asymmetry 0.80) at Am. That isn't given as a value, since the f shell may be partly filled, and this calculation can't be relied on for which of its orbitals are filled."]}, "run_times": {"this_property": ["r²SCAN single point with electric field gradients (28 atoms, 96 k-points, spin-polarised): 73 s on 16 vCPUs (Intel Xeon)."]}}